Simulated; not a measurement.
{"formula": "Ti2Nb5", "space_group": "I4/mmm", "property": "magnetic ground state among collinear orders", "method": {"name": "r²SCAN", "program": "dft", "known_error": "On metals with no moment on V to Ni or in an f shell in our tests, it told rightly whether a magnet has a net moment or is an antiferromagnet in 4 of 7, gave moments to 7 of 18 that have no magnetic order, and made weak magnets' moments several times too large. Its competing phases and elements may have used any of our builds. Put on one zero, their energies agreed within 0.13 meV per atom in nine of ten, but about one magnetic run in fifty ended in another state."}, "notes": ["The moments are spins alone, and a site's is that within a sphere whose radius is about 0.4 of its atom's shortest bond.", "A label such as Nb2 counts that element's sites, in the structure's order.", "r²SCAN can give a metal moments that are too large, or that the real one lacks, and can choose the wrong order."], "caution": "Some of these results are doubtful; see the notes after them.", "values": {"magnetic_order": "antiferromagnetic", "kind_of_order_is_decided_in_this_method": true, "net_moment_μB_per_formula_unit": 0.0, "site_moments_μB": {"Ti": [0.71, -0.71], "Nb2": [0.05, -0.05], "Nb3": [0.08, -0.08]}, "list_of_orders": [{"order": "the ground state's order (spins opposed in half of the Ti–Ti pairs at 2.88 Å, all at 3.30 Å and all at 9.79 Å)", "energy_meV_per_magnetic_atom": -9.8}, {"order": "spins opposed in half of the Ti–Ti pairs at 2.88 Å, all at 3.30 Å and none at 9.79 Å", "energy_meV_per_magnetic_atom": -8.5}, {"order": "parallel spins", "energy_meV_per_magnetic_atom": 0}, {"order": "spins opposed in none of the Ti–Ti pairs at 2.88 Å, none at 3.30 Å and all at 9.79 Å", "energy_meV_per_magnetic_atom": 5.2}]}, "structure": {"cell": {"a": 3.3, "c": 22.97}, "sites": [["Ti", "4e", 0, 0, 0.287], ["Nb", "2a", 0, 0, 0], ["Nb", "4e", 0, 0, 0.1425], ["Nb", "4e", 0, 0, 0.4275]], "relaxed_in": "r²SCAN", "starting_structure": "a calculated one from the Alexandria database"}, "ground_state": {"method": "r²SCAN", "program": "dft", "energy_above_hull_meV_per_atom": 29}, "notes_on_the_results": {"notes": ["By their coarse meshes of k-points, the list's energies can be several meV off.", "Spins are opposed in half of the Ti–Ti pairs at 2.89 Å and in all at 3.30 Å.", "This is the lowest state found from 11 collinear starts. The list's distances and energies, per Ti, are from rougher runs with fewer k-points, on the structure relaxed from parallel spins. With the two compared states relaxed and with the full k-points, this state lies 15.3 meV per Ti below parallel spins. The list leaves out further states, from +6.1 up.", "In its magnetic order, a distortion strains the crystal by up to 1.3%, which is averaged out in the structure that is given."]}}